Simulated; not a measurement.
{"formula": "Na5Nb2F13", "space_group": "C2/m", "property": "effective masses", "method": {"name": "r²SCAN without spin–orbit coupling or phonons, as the bare bands' conductivity masses, averaged over each edge's carriers at 300 K", "program": "The DFT code and BoltzTraP2 26.3.1"}, "notes": ["A carrier's mass is the harmonic mean over directions.", "The distance to the next band is the least at one k-point, among the states within 0.1 eV of the edge.", "The masses are averaged over magnetic domains.", "The moments are held in their order, which a real crystal may have lost at 300 K. Another order, even of nearly the same energy, can halve or double a heavy mass.", "Values are capped at 50 mₑ. A heavier mass is only rough, and the interpolation's noise can make it far too light.", "The remaining notes are on the crystal's structure and ground state.", "r²SCAN can choose the wrong magnetic order, or give one to a crystal that really has none."], "caution": "Some of these results are doubtful; see the notes after them.", "structure": {"cell": {"a": 11.402, "b": 5.492, "c": 8.328, "beta": 96.83}, "sites": [["Na", "2a", 0, 0, 0], ["Na", "4i", 0.1631, 0, 0.4268], ["Na", "4i", 0.2789, 0, 0.8511], ["Nb", "4i", 0.4266, 0, 0.2582], ["F", "2d", 0, 0.5, 0.5], ["F", "8j", 0.0578, 0.257, 0.2474], ["F", "8j", 0.1339, 0.2735, 0.9267], ["F", "8j", 0.182, 0.2597, 0.6448]], "relaxed_in": "r²SCAN", "starting_structure": "a calculated one from the Open Quantum Materials Database"}, "values": {"electron_mass_mₑ": "over 50", "electron_masses_by_direction_mₑ": {"at 12° from the normal to the ab plane": "over 50", "along b": "over 50", "at 12° from a": "over 50"}, "electron_density_of_states_mass_mₑ": 20, "effective_density_of_conduction_states_at_300_K_per_cm3": 2.3e+21, "distance_to_the_next_conduction_band_of_its_spin_eV": 0.0, "hole_mass_mₑ": "over 50", "hole_masses_by_direction_mₑ": {"at 7° from c": "over 50", "across that direction": "over 50"}, "hole_density_of_states_mass_mₑ": 27, "effective_density_of_valence_states_at_300_K_per_cm3": 3.5e+21, "distance_to_the_next_valence_band_of_its_spin_eV": 0.0}, "ground_state": {"method": "r²SCAN", "program": "dft", "energy_above_hull_meV_per_atom": 1, "magnetic_order": "antiferromagnetic"}, "notes_on_the_results": {"notes": ["Electrons: 86 mₑ at 12° from the normal to the ab plane, 96 along b and 260 at 12° from a, with a harmonic mean of 120. Their density-of-states mass, with all bands and valleys, is 20.2 mₑ. At the edge's own wavevector, the next band of its spin lies 0.04 eV higher. Among the states within 0.1 eV of the edge, that vertical distance falls to zero.", "Holes: 110 mₑ at 7° from c and 150 across that direction, with a harmonic mean of 130. Their density-of-states mass, with all bands and valleys, is 26.7 mₑ. At the edge's own wavevector, the next band of its spin lies 0.02 eV lower. Among the states within 0.1 eV of the edge, that vertical distance falls to zero.", "The gap of these bands, 0.63 eV, is well under HSE06's, 2.19, so their edges may be other states than the real ones, or have other shapes.", "The magnetic cell is twice as large as the crystal's primitive cell. That folds the bands, so the next band can be the same one, brought from another wavevector.", "The remaining notes are on the crystal's structure and ground state.", "Without a U, the gap in r²SCAN of a compound with moments on an open d shell can be several times too narrow."], "on_the_method": {"known_error": "We have no test on magnets or on bands as narrow as its electrons' and holes', whose masses depend strongly on the functional, and whose real carriers often hop as small polarons."}}, "run_times": {"this_property": ["r²SCAN single point with band energies, 5 runs (40 atoms, 96 k-points, spin-polarised): from 23 s (bands at 1 k-point) to 6.0 min (bands at 320 k-points) on 16 vCPUs, summing to 11 min.", "BoltzTraP2, band interpolation and Boltzmann transport (40 atoms, 8 bands, 58 irreducible k-points): 4 s on 4 vCPUs (AMD EPYC).", "Together these used 3.0 vCPU-hours."]}}